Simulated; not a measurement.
{"formula": "Ag2MnPdCl6", "space_group": "R3", "property": "refractive index and optical absorption", "method": {"name": "r²SCAN+U by independent particles, moved to HSE06's gap, without excitons, local fields, phonons or spin–orbit coupling", "program": "dft", "known_error": "We have no test on magnets, and in our tests on 54 other crystals with direct gaps over 1.2 eV, it missed the refractive index measured below the gap by 3% on average."}, "notes": ["In a magnet one shift for all transitions is crude, and those within an ion's own shell, which colour many such crystals, are missing.", "The onsets share the error of HSE06's gap. In our tests on 44 magnetic insulators of 3d metals, HSE06 missed the measured gap, mostly an edge of absorption, by 0.7 eV on average, and was usually too wide.", "Coordinates of k are in the reciprocal axes of the conventional cell.", "The remaining notes are on the crystal's structure and ground state.", "r²SCAN+U can choose the wrong magnetic order, or give one to a crystal that really has none."], "caution": "The crystal's structure or ground state is in some doubt; see the notes after the results.", "structure": {"cell": {"a": 6.647, "c": 17.244}, "sites": [["Ag", "3a", 0, 0, 0], ["Ag", "3a", 0, 0, 0.5001], ["Mn", "3a", 0, 0, 0.7162], ["Pd", "3a", 0, 0, 0.2155], ["Cl", "9b", -0.0048, 0.6192, 0.462], ["Cl", "9b", 0.0488, 0.3401, 0.2956]], "relaxed_in": "r²SCAN+U (U = 1.7 eV on Mn)", "starting_structure": "a calculated one from the Alexandria database"}, "values": {"refractive_index_at_long_wavelengths": 2.17, "electronic_permittivity": 4.69, "refractive_index_at_589_nm": 2.45, "refractive_index_at_589_nm_by_polarisation": {"across c": 2.48, "along c": 2.39}, "birefringence_at_long_wavelengths": 0.052, "birefringence_at_589_nm": 0.097, "abbe_number": null, "onset_of_direct_absorption_at_1_per_μm_eV": 2.34, "onset_above_band_gap_eV": 0.19, "onset_of_direct_absorption_at_10_per_μm_eV": 2.48, "direct_absorption_at_589_nm_per_μm": 0, "efficiency_of_an_ideal_solar_cell_0.5_μm_thick_by_direct_absorption_percent": 14.0}, "ground_state": {"method": "r²SCAN+U", "program": "dft", "energy_above_hull_meV_per_atom": 43, "magnetic_order": "ferrimagnetic"}, "notes_on_the_results": {"notes": ["Every transition is moved up by 1.06 eV, which makes the least direct gap 2.34 eV, as in HSE06. The band gap in HSE06 is 2.15 eV, and without a phonon or the flip of a spin nothing is absorbed between the two.", "The transition across r²SCAN+U's least direct gap, at a point near k = (0.38, −0.25, 1), is weak: its Kane energy 2|p|²/m is 0.10 eV, as a mean over polarisations (0.12 across c and 0.07 along c). No transition at that point up to 3.0 eV higher has a mean Kane energy of 1 eV.", "The polarisations' onsets lie close together: their spread, from where one reaches 1 per μm to where all do, is 0.02 eV.", "Up to 9 eV, the mean ε₂, smoothed by 0.1 eV, has peaks of 3.9 at 2.7 eV, 4.3 at 3.2 eV and 2.3 at 6.5 eV.", "The mean index rises by 0.5417 from 656 to 486 nm, for an Abbe number of 2.7, which doesn't count, since the crystal absorbs at or near those wavelengths.", "Sunlight (AM1.5G) offers 11.5 mA/cm² above the band gap of 2.15 eV, of which a film 500 nm thick on a mirror, with no reflection at its front, absorbs 8.2 by direct transitions. With only the radiative loss of a perfect absorber with that gap, a film's efficiency would be 14.0%.", "The remaining notes are on the crystal's structure and ground state.", "The crystal has moments on Pd, which has no U, and in our tests on such compounds the gap in r²SCAN+U was typically a third of HSE06's."]}, "run_times": {"this_property": ["HSE06 single point with band energies (10 atoms, 50 k-points, bands at 5 k-points, spin-polarised): 37 s on 16 vCPUs (AMD EPYC).", "r²SCAN+U single point with independent-particle optics (10 atoms, 6×6×6 k-mesh, 110 bands, k·p interpolation between the k-points, spin-polarised): 26 s on 16 vCPUs (AMD EPYC).", "r²SCAN+U single point with independent-particle optics (10 atoms, 6×6×6 k-mesh, 1 k-point for the optics, 25 empty bands, spin-polarised): 21 s on 16 vCPUs (AMD EPYC).", "Together these used 22 vCPU-minutes."]}}